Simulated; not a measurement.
{"formula": "Pt7Sn", "space_group": "Fm-3m", "property": "optical response and colour of a metal", "method": {"name": "r²SCAN", "program": "dft", "known_error": "In our tests on 21 metals, its reflectance near 633 nm missed the measured one by 4 percentage points in the median, but by 19 to 28 in copper, TiN and AuAl₂, and in an earlier test by 38 in VN."}, "notes": ["The spectrum is that of independent particles, without local fields or spin–orbit coupling. The free electrons' damping isn't calculated, but taken as 0.1 eV. The transitions between bands are smeared by 0.1 eV, and their lifetimes, which would smooth peaks and dips, are left out.", "A reflectance is a flat surface's at normal incidence, and the colour is that of its mirror reflection in daylight. They and ε are means over polarisations. The film is free-standing and has that mean ε, and the sunlight is AM1.5G. The sphere is far smaller than the wavelength, and a value for a range is a mean over photon energy.", "The lowest plasmon is taken as the first energy at which ε₁ rises through zero with an ε₂ under 2, or under 5 if that zero is sharp. The strongest peak of energy loss can lie far higher. Over 8 eV ε₁ often grazes zero, so the plasmon can be many eV wide, and another zero could have counted. Its energy hasn't been tested against measurement."], "structure": {"cell": {"a": 7.967}, "sites": [["Pt", "4a", 0, 0, 0], ["Pt", "24d", 0, 0.25, 0.25], ["Sn", "4b", 0.5, 0.5, 0.5]], "relaxed_in": "r²SCAN", "starting_structure": "a calculated one, made by putting other elements into a structure from the Materials Project or the Crystallography Open Database and relaxing it with the learned potential PET-OMat"}, "values": {"unscreened_plasma_energy_of_free_electrons_eV": 4.35, "lowest_plasmon_eV": 23.74, "interband_onset_eV": null, "reflectance_percent": {"450 nm": 60, "550 nm": 67, "633 nm": 67, "650 nm": 67}, "permittivity_at_633_nm": {"ε1": -12, "ε2": 25}, "interband_ε2": {"0.5 eV": 150, "0.75 eV": 101, "1 eV": 88, "1.25 eV": 37, "1.5 eV": 27, "2 eV": 24, "3 eV": 12, "5 eV": 6.4}, "plasmonic_quality_−ε1/ε2_at_633_nm": 0.49, "colour_CIELAB": {"L*": 85, "a*": -1, "b*": 5, "C*": 5}, "sunlight_absorbed_by_an_opaque_piece_percent": 29, "daylight_through_a_10_nm_film_percent": 19, "absorption_of_a_small_sphere_in_water_um2_per_um3": {"400 to 700 nm": 15, "700 to 1350 nm": 3.1}, "mean_interband_ε2_from_800_to_2500_nm": 75}, "ground_state": {"method": "r²SCAN", "program": "dft", "energy_above_hull_meV_per_atom": 10, "magnetic_order": "none"}, "notes_on_the_results": {"notes": ["The DFT code found the electrons' ground state again for the spectrum, with its own PAW datasets, at the structure that an earlier build had relaxed. The spectrum's ε₁ includes, at each photon energy, the part from the empty bands above those that are summed, and from the atoms' cores where their datasets allow that.", "The mean ε₁ first rises through zero at 5.73 eV, but with an ε₂ of 5.6 that is too damped to count as a plasmon. The lowest zero that is sharp, or has little loss, is the plasmon at 23.74 eV.", "The mean ε₂ of the transitions between bands is already over 1 at 0.3 eV, the lowest energy that is looked at, so no onset is given. A clear window, in which it stays under 1 just above the plasmon, is looked for only where the plasmon lies under 5 eV.", "The absorption of a small sphere of it in water has no strong, clear peak between 0.5 and 5 eV, but rises to 74 μm² per μm³ by 5 eV. The sphere's plasmon needs ε₁ near −3.5 and a small ε₂."]}, "run_times": {"this_property": ["r²SCAN single point with independent-particle optics (8 atoms, 8×8×8 k-mesh, 76 empty bands, k·p interpolation between the k-points): 24 s on 16 vCPUs (Intel Xeon)."]}}